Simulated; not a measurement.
{"formula": "Mg2CdZnO4", "space_group": "I-42m", "property": "refractive index and optical absorption", "method": {"name": "r²SCAN by independent particles, moved to HSE06's gap, without excitons, local fields, phonons or spin–orbit coupling", "program": "dft", "known_error": "In our tests on 54 crystals with direct gaps over 1.2 eV, it missed the refractive index measured below the gap by 3% on average, while Abbe numbers were about a quarter too high, and absorption near the edge was often only half the measured."}, "notes": ["The onsets share the error of HSE06's gap. In our tests on 31 oxides and halides of Zn, Cd, Ga, In, Ge, Sn or Sb, HSE06's gap was nearly always narrower than the measured one, by 0.55 eV on average.", "The remaining notes are on the crystal's structure and ground state.", "The gap of an oxide of Zn, Cd, In or tetravalent Sn in r²SCAN is often half the real one."], "values": {"refractive_index_at_long_wavelengths": 1.84, "electronic_permittivity": 3.38, "refractive_index_at_589_nm": 1.9, "refractive_index_at_589_nm_by_polarisation": {"across c": 1.9, "along c": 1.89}, "birefringence_at_long_wavelengths": 0.0, "birefringence_at_589_nm": 0.01, "abbe_number": 15, "onset_of_direct_absorption_at_1_per_μm_eV": 3.0, "onset_above_band_gap_eV": 0.01, "onset_of_direct_absorption_at_10_per_μm_eV": 3.77, "direct_absorption_at_589_nm_per_μm": 0, "efficiency_of_an_ideal_solar_cell_0.5_μm_thick_by_direct_absorption_percent": 4.5}, "structure": {"cell": {"a": 4.707, "c": 9.241}, "sites": [["Mg", "4d", 0, 0.5, 0.25], ["Cd", "2a", 0, 0, 0], ["Zn", "2b", 0, 0, 0.5], ["O", "8i", 0.2304, 0.2304, 0.3649]], "relaxed_in": "r²SCAN", "starting_structure": "a calculated one from the Alexandria database"}, "ground_state": {"method": "r²SCAN", "program": "dft", "energy_above_hull_meV_per_atom": 99, "magnetic_order": "none"}, "notes_on_the_results": {"notes": ["Every transition is moved up by 1.08 eV, which makes the least direct gap 2.99 eV, as in HSE06. That is also its band gap.", "The transition across r²SCAN's least direct gap, at Γ, is allowed: its Kane energy 2|p|²/m is 3.26 eV, as a mean over polarisations (4.9 across c and 0.00 along c). That is summed over the 2 transitions within about 0.03 eV of the lowest.", "Some polarisation reaches 1 per μm at 2.99 eV, and at 3.35 eV all of them do, a spread of 0.36 eV. By axis, it is first reached at 2.99 eV across c and 3.35 eV along c.", "Sunlight (AM1.5G) offers 1.9 mA/cm² above the band gap of 2.99 eV, of which a film 500 nm thick on a mirror, with no reflection at its front, absorbs 1.8. With only the radiative loss of a perfect absorber with that gap, a film's efficiency would be 4.5%."]}, "run_times": {"this_property": ["HSE06 single point with band energies (8 atoms, 5×5×5 k-mesh, bands at 1 k-point): 9 s on 16 vCPUs (AMD EPYC).", "r²SCAN single point with independent-particle optics, 2 runs (8 atoms, 147 k-points): 8 s (1 k-point for the optics, 12 empty bands) and 41 s (24 empty bands) on 4 vCPUs (AMD EPYC).", "Together these used 5.7 vCPU-minutes."]}}